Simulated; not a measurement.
{"formula": "Ag3TeI", "space_group": "R3", "property": "relaxed structure and formation energy", "method": {"name": "r²SCAN+rVV10", "program": "dft"}, "notes": ["A learned potential took the relaxation's first steps, and DFT finished it. No distortion of lower symmetry was looked for, except any that an order of spins or orbitals brings, so the crystal may be unstable against one.", "The values with spin–orbit coupling rest on a further run, with no atom moved. All the others leave it out.", "The hull is built from a list of measured and predicted phases of these elements, in the same method. Most of those were relaxed by a learned potential and then loosely by DFT, which in a few left the potential's cell as it was.", "In our tests the cohesive energies of 22 transition metals missed by 0.4 eV per atom on average, and a compound carries its elements' errors in proportion.", "The formation energy is relative to fcc Ag, trigonal Te and solid I₂.", "r²SCAN+rVV10 puts Cu's and Ag's filled d levels too high, so such a compound's gap is typically 0.6 to 1.1 eV too narrow, and can close.", "With spin–orbit coupling a gap in r²SCAN+rVV10 is usually too narrow, so it needn't be nearer the real one than the gap without."], "values": {"formation_energy_eV_per_atom": -0.132, "energy_above_hull_meV_per_atom": 24, "cohesive_energy_eV_per_atom": 2.82, "band_gap_eV": 1.19, "gap_is_direct": false, "least_direct_gap_eV": 1.24, "density_g_per_cm3": 7.32, "volume_Å3_per_atom": 26.22, "magnetic_order": "none", "formation_energy_with_spin_orbit_eV_per_atom": -0.123, "band_gap_with_spin_orbit_eV": 0.99, "least_direct_gap_with_spin_orbit_eV": 1.03, "dimensions_of_bonding": 3, "is_polar": true, "nearest_neighbours_Å": {"Ag–Te": 2.78, "Ag–I": 2.96}, "neighbours": {"Ag": "2 Te at 2.78 and 2.83 Å, 4 Ag (2 at 2.91 and 2 at 3.21 Å) and 2 I at 2.96 and 3.17 Å", "Te": "6 Ag (3 at 2.78 and 3 at 2.83 Å)", "I": "6 Ag (3 at 2.96 and 3 at 3.17 Å)"}, "lowest_mixture_of_other_formulas": [{"formula": "Ag2Te", "space_group": "P2_1/c", "share_of_atoms": 0.6, "formation_energy_eV_per_atom": -0.081, "structure_is_from": "the Materials Project"}, {"formula": "AgI", "space_group": "P6_3mc", "share_of_atoms": 0.4, "formation_energy_eV_per_atom": -0.269, "structure_is_from": "the Materials Project"}], "energy_above_that_mixture_meV_per_atom": 24}, "structure": {"cell": {"a": 7.179, "c": 8.813}, "sites": [["Ag", "9b", 0.027, 0.2463, 0], ["Te", "3a", 0, 0, 0.2586], ["I", "3a", 0, 0, 0.6949]], "relaxed_in": "r²SCAN+rVV10", "before_relaxation": {"source": "a calculated one, made by putting other elements into a structure from the Materials Project or the Crystallography Open Database and relaxing it with the learned potential PET-OMat", "space_group": "R3", "cell": {"a": 7.289, "c": 8.943}, "sites": [["Ag", "9b", 0.0275, 0.2495, 0], ["Te", "3a", 0, 0, 0.2535], ["I", "3a", 0, 0, 0.6973]]}}, "notes_on_the_results": {"notes": ["Through its 2 Te and 2 I, Ag shares edges with 4 Ag, and corners with 12 Ag (Ag–Te/I–Ag 106 to 130°).", "Another structure of this formula, one from Alexandria in space group Pmmn, lies 20 meV per atom below the crystal. That structure has a formation energy of −0.152 eV per atom and 26.3 Å³ per atom, and is listed with 20 atoms in its primitive cell. On its own mesh of k-points, that structure's gap is 0.3 eV in r²SCAN+rVV10 (a full calculation, which looks between those k-points, may find it up to 1 eV narrower, or closed).", "No moments survive from a start with parallel spins.", "The band gap is indirect, from a point near k = (0.13, −0.03, 0.01) to Γ. At their nearest, the two edges' k-points lie 0.12 Å⁻¹ apart. The least direct gap lies at a point near k = (0.05, 0.01, 0). Here k is in the reciprocal axes of the conventional cell."], "on_the_method": {"known_error": "On compounds with a large volume per atom in our tests, it missed measured formation enthalpies by 0.06 eV per atom and volumes by 1.7% on average. Its competing phases and elements may have used any of our builds. Put on one zero, their energies agreed within 0.13 meV per atom in nine of ten, but about one magnetic run in fifty ended in another state."}}, "run_times": {"relaxation_and_ground_state": ["r²SCAN+rVV10 single point, 3 runs (5 atoms): from 5 s (54 k-points) to 13 s (81 k-points, spin-polarised) on 4 vCPUs, summing to 29 s.", "r²SCAN+rVV10 relaxation (5 atoms, 81 k-points, 5 steps): 9 s on 4 vCPUs (AMD EPYC).", "r²SCAN+rVV10 single point with band energies, 4 runs (5 atoms, 81 k-points): from 6 s (bands at 33 k-points) to 8 s (bands at 30 k-points) on 4 vCPUs, summing to 29 s.", "r²SCAN+rVV10+SOC single point with band energies (5 atoms, 54 k-points, bands at 11 k-points): 3 s on one H100 GPU.", "r²SCAN+rVV10+SOC single point with band energies (5 atoms, 54 k-points, with a search for the band edges over many further k-points): 21 s on 4 vCPUs (Intel Xeon 6975P-C).", "Together these used 5.9 vCPU-minutes and 3 s of an H100."]}}